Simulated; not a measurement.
{"formula": "Ca3PdZn2", "space_group": "Pnma", "property": "plasma frequency and Fermi velocity", "method": {"name": "r²SCAN", "program": "The DFT code and BoltzTraP2 26.3.1", "known_error": "In our tests on 28 metals, its plasma frequencies missed the measured ones by 13% in the median and were mostly too high, most of all in the magnets Fe and FeSn, at 1.7 and 2.6 times the measured."}, "notes": ["BoltzTraP2 interpolated the bands from 2752 irreducible k-points. The sums over the Fermi surface are at 300 K, without spin–orbit coupling. The plasma frequency is Drude's, unscreened. All electrons are taken to have one mean free path λ, which isn't calculated. Correlations that make electrons heavier are left out."], "values": {"plasma_frequency_eV": 3.08, "rms_fermi_velocity_1e5_m_per_s": 3.89, "resistivity_times_mean_free_path_1e-16_ohm_m2": 21.8, "lowest_plasma_frequency_eV": 2.58, "highest_plasma_frequency_eV": 3.81, "resistivity_times_mean_free_path_along_best_axis_1e-16_ohm_m2": 15.8, "resistivity_times_mean_free_path_along_worst_axis_1e-16_ohm_m2": 28.8}, "structure": {"cell": {"a": 12.041, "b": 4.314, "c": 12.014}, "sites": [["Ca", "4c", 0.0526, 0.25, 0.1244], ["Ca", "4c", 0.2189, 0.25, 0.7968], ["Ca", "4c", 0.3841, 0.25, 0.0547], ["Pd", "4c", 0.1239, 0.25, 0.3708], ["Zn", "4c", 0.2995, 0.25, 0.4942], ["Zn", "4c", 0.4774, 0.25, 0.8116]], "relaxed_in": "r²SCAN", "starting_structure": "a calculated one from the Alexandria database"}, "ground_state": {"method": "r²SCAN", "program": "dft", "energy_above_hull_meV_per_atom": 16, "magnetic_order": "none"}, "notes_on_the_results": {"notes": ["The plasma frequency is 3.81 eV along b, 2.69 along a and 2.58 along c, with a root mean square of 3.08. On their own k-mesh, these sums have 0.62 states per eV and atom at the Fermi level.", "The resistivity times λ is 15.8 × 10⁻¹⁶ Ω m² along b, 25.3 along a and 28.8 along c, with a harmonic mean of 21.8."]}, "run_times": {"this_property": ["r²SCAN single point with band energies, 14 runs (24 atoms, 84 k-points): from 26 s (bands at 32 k-points) to 3.6 min (bands at 539 k-points) on 16 vCPUs (Intel Xeon), summing to 23 min.", "BoltzTraP2, band interpolation and Boltzmann transport, 6 runs (24 atoms, 14 bands): from 3 s (74 irreducible k-points) to 54 s (2,752 irreducible k-points) on 4 vCPUs (AMD EPYC), summing to 80 s.", "Together these used 6.2 vCPU-hours."]}}